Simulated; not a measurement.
{"formula": "Fr2AcAgCl6", "space_group": "Fm-3m", "property": "band gap", "method": {"name": "HSE06, without phonons or spin–orbit coupling, but for the values that name the coupling", "program": "dft"}, "notes": ["HSE06's band edges were sought on its k-mesh, at points where the ground state's bands lie at or near their edges, and where its own levels pointed to a narrower gap. So a place that symmetry doesn't fix is usually taken from those bands, and is only rough.", "The change that spin–orbit coupling makes to the gap is from HSE06 made self-consistent with it.", "Coordinates of k are in the reciprocal axes of the conventional cell.", "The remaining notes are on the crystal's structure and ground state.", "Nearly all the compounds of Fr from which the hull is built are copies of like elements' compounds, so a missing competing phase is likelier than usual."], "structure": {"cell": {"a": 11.074}, "sites": [["Fr", "8c", 0.25, 0.25, 0.25], ["Ag", "4a", 0, 0, 0], ["Ac", "4b", 0.5, 0.5, 0.5], ["Cl", "24e", 0.2435, 0, 0]], "relaxed_in": "r²SCAN+rVV10", "starting_structure": "a guess, made by putting other elements into another crystal's structure, with its cell estimated from like compounds, by learned potentials and a fit to DFT's volumes"}, "values": {"band_gap_eV": 4.68, "gap_type": "indirect", "valence_top_at": "L", "conduction_bottom_at": "Γ", "least_direct_gap_eV": 5.28, "least_direct_gap_at": "near k = (0.11, 0, 0)", "band_gap_with_spin_orbit_eV": 4.57, "least_direct_gap_with_spin_orbit_eV": 5.24}, "ground_state": {"method": "r²SCAN+rVV10", "program": "dft", "energy_above_hull_meV_per_atom": 40, "band_gap_eV": 3.77, "band_gap_with_spin_orbit_eV": 3.67, "magnetic_order": "none"}, "notes_on_the_results": {"on_the_method": {"known_error": "In our tests on ten ionic halides to which it gave 4 to 6 eV, HSE06 was 1.1 to 2.6 eV narrower than the measured band gap."}}, "run_times": {"this_property": ["HSE06 single point with band energies, 2 runs (10 atoms, 16 k-points): 20 s (bands at 3 k-points) and 29 s (bands at 2 k-points) on 16 vCPUs (Intel Xeon).", "HSE06+SOC single point with band energies (10 atoms, 16 k-points, bands at 2 k-points): 10 min on 32 vCPUs (Intel Xeon).", "Together these used 5.7 vCPU-hours."]}}